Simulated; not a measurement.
{"formula": "AcH3F6", "space_group": "R3m", "property": "relaxed structure and formation energy", "method": {"name": "r²SCAN", "program": "dft", "known_error": "On oxides and halides in our tests, it missed measured formation enthalpies by 0.07 eV per atom and volumes by 1% on average."}, "notes": ["A learned potential took the relaxation's first steps, and DFT finished it. No distortion of lower symmetry was looked for, except any that an order of spins or orbitals brings, so the crystal may be unstable against one.", "The values with spin–orbit coupling rest on a further run, with no atom moved. All the others leave it out.", "The hull is built from a list of measured and predicted phases of these elements, in the same method. Most of those were relaxed by a learned potential and then loosely by DFT, which in a few left the potential's cell as it was.", "The formation energy leaves out zero-point energy, which matters with so much hydrogen.", "A label such as F1 counts that element's sites, in the structure's order.", "The formation energy is relative to fcc Ac, H₂ molecules and F₂ molecules.", "Actinium has no stable isotope, so this crystal is radioactive.", "The gap of a halide in r²SCAN is typically 25 to 35% too narrow, by our tests."], "values": {"formation_energy_eV_per_atom": -2.79, "energy_above_hull_meV_per_atom": 68, "cohesive_energy_eV_per_atom": 4.37, "band_gap_eV": 8.1, "gap_is_direct": true, "least_direct_gap_eV": 8.1, "density_g_per_cm3": 4.11, "volume_Å3_per_atom": 13.91, "magnetic_order": "none", "formation_energy_with_spin_orbit_eV_per_atom": -2.787, "band_gap_with_spin_orbit_eV": 8.11, "least_direct_gap_with_spin_orbit_eV": 8.11, "dimensions_of_bonding": 3, "is_polar": true, "nearest_neighbours_Å": {"H–F": 1.03, "Ac–F": 2.51}, "neighbours": {"Ac": "9 F (3 at 2.51, 3 at 2.57 and 3 at 2.58 Å)", "H": "2 F at 1.03 and 1.27 Å (174° apart)", "F1": "1 H at 1.27 Å and 2 Ac at 2.57 and 2.58 Å (Ac–F–Ac 104°)", "F2": "1 H at 1.03 Å and 1 Ac at 2.51 Å"}, "lowest_mixture_of_other_formulas": [{"formula": "HF", "space_group": "Cmc2_1", "share_of_atoms": 0.6, "formation_energy_eV_per_atom": -1.647, "structure_is_from": "our own calculations"}, {"formula": "AcF3", "space_group": "P6_3cm", "share_of_atoms": 0.4, "formation_energy_eV_per_atom": -4.577, "structure_is_by_analogy": true}], "energy_above_that_mixture_meV_per_atom": 29}, "structure": {"cell": {"a": 10.907, "c": 4.05}, "sites": [["Ac", "3a", 0, 0, 0], ["H", "9b", 0.1494, 0.8506, 0.5749], ["F", "9b", 0.0841, 0.9159, 0.4975], ["F", "9b", 0.2006, 0.7994, 0.6634]], "relaxed_in": "r²SCAN", "before_relaxation": {"source": "a calculated one from the Alexandria database", "space_group": "R3m", "cell": {"a": 10.914, "c": 4.108}, "sites": [["Ac", "3a", 0, 0, 0], ["H", "9b", 0.1488, 0.8512, 0.5717], ["F", "9b", 0.0846, 0.9154, 0.4975], ["F", "9b", 0.2015, 0.7985, 0.6609]]}}, "notes_on_the_results": {"notes": ["Through its 9 F, Ac shares faces with 2 Ac.", "The crystal lies 68 meV per atom above another structure of this formula, one from our own calculations in space group Pm-3. That structure has a formation energy of −2.858 eV per atom and 10.6 Å³ per atom, and is listed with 10 atoms in its primitive cell. On its own mesh of k-points, that structure's gap is 9.1 eV in r²SCAN.", "The relaxed crystal is itself among the listed phases, one from Alexandria.", "No moments survive from a start with parallel spins.", "The band gap is direct, at Γ."]}, "run_times": {"relaxation_and_ground_state": ["The learned potential PET-MAD, first guess at the structure, which DFT may not use (10 atoms): 12 s on 4 vCPUs (AMD EPYC).", "r²SCAN single point, 3 runs (10 atoms): from 3 s (54 k-points) to 34 s (112 k-points, spin-polarised) on 4 vCPUs, summing to 45 s.", "r²SCAN relaxation (10 atoms, 112 k-points, 9 steps): 27 s on 4 vCPUs (AMD EPYC).", "r²SCAN single point with band energies, 2 runs (10 atoms, 112 k-points): 4 s (bands at 3 k-points) and 8 s (bands at 60 k-points) on 4 vCPUs (AMD EPYC).", "r²SCAN+SOC single point with band energies (10 atoms, 54 k-points, bands at 10 k-points): 19 s on 4 vCPUs (AMD EPYC).", "Together these used 7.7 vCPU-minutes."]}}